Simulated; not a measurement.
{"formula": "Ti2CoRh", "space_group": "Fm-3m", "property": "plasma frequency and Fermi velocity", "method": {"name": "r²SCAN", "program": "The DFT code and BoltzTraP2 26.3.1", "known_error": "In our tests on 28 metals, its plasma frequencies missed the measured ones by 13% in the median and were mostly too high, most of all in the magnets Fe and FeSn, at 1.7 and 2.6 times the measured."}, "notes": ["BoltzTraP2 interpolated the bands from 120 irreducible k-points. The sums over the Fermi surface are at 300 K, without spin–orbit coupling. The plasma frequency is Drude's, unscreened. All electrons are taken to have one mean free path λ, which isn't calculated. Correlations that make electrons heavier are left out.", "These are the figures of the magnetic order that is given, and can change much with that order.", "The remaining notes are on the crystal's structure and ground state.", "r²SCAN puts the magnetic metals Cr, Fe and Co too low in energy beside many of their compounds, so one that has been made can seem unstable, most of all where that element is among its competing phases.", "r²SCAN can give a metal moments that are too large, or that the real one lacks, and can choose the wrong order."], "structure": {"cell": {"a": 6.095}, "sites": [["Ti", "8c", 0.25, 0.25, 0.25], ["Co", "4a", 0, 0, 0], ["Rh", "4b", 0.5, 0.5, 0.5]], "relaxed_in": "r²SCAN", "starting_structure": "a calculated one from the Alexandria database"}, "values": {"plasma_frequency_eV": 4.22, "rms_fermi_velocity_1e5_m_per_s": 3.87, "resistivity_times_mean_free_path_1e-16_ohm_m2": 11.1, "spin_polarisation_of_current_percent": 37}, "ground_state": {"method": "r²SCAN", "program": "dft", "energy_above_hull_meV_per_atom": 23, "magnetic_order": "ferromagnetic"}, "notes_on_the_results": {"notes": ["The mean plasma frequency is 3.49 eV for the majority spin and 2.37 eV for the minority spin, which add in squares. In these sums the two spins have 0.51 and 0.13 states per eV and atom, with root-mean-square velocities of 3.60 and 4.77 × 10⁵ m/s. With one relaxation time, the current's spin polarisation is 37%, in favour of the majority spin."]}, "run_times": {"this_property": ["r²SCAN single point with band energies, 3 runs (4 atoms, 16×16×16 k-mesh, spin-polarised): from 16 s (bands at 120 k-points) to 35 s (bands at 56 k-points) on 4 vCPUs, summing to 71 s.", "BoltzTraP2, band interpolation and Boltzmann transport, 2 runs (4 atoms, 7 bands): 7 s (56 irreducible k-points) and 8 s (120 irreducible k-points) on 4 vCPUs (AMD EPYC).", "Together these used 5.7 vCPU-minutes."]}}